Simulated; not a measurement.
{"formula": "VAl", "space_group": "P2_1/m", "property": "electric field gradients and quadrupole couplings", "method": {"name": "r²SCAN", "program": "dft", "known_error": "In our tests on 74 crystals, none a known magnet or with a U, 83 quadrupole couplings lay typically 10% from the measured ones, but small ones can be far off, and in four salts with nearly degenerate d orbitals Fe's Mössbauer splittings were mostly 1.6 to 3 times too large."}, "notes": ["The gradients are for atoms at rest. Vzz is the tensor's principal value of largest size. A coupling is the size of eQVzz/h, for the isotope's tabulated quadrupole moment Q (Stone, IAEA, INDC(NDS)-0833, 2021).", "The gradients are those of the magnetic state, whose order, uneven filling of the orbitals or slight distortion can give a site a gradient or an asymmetry that the structure's symmetry forbids. Where it makes a site's atoms differ, the largest is given. An NQR line leaves out the hyperfine field of that order, which would split it.", "The remaining notes are on the crystal's structure and ground state.", "r²SCAN can give a metal moments that are too large, or that the real one lacks, and can choose the wrong order.", "r²SCAN's large moments on V made several metals' volumes over 5% too large in our tests."], "caution": "Some of these results are doubtful; see the notes after them.", "structure": {"cell": {"a": 2.762, "b": 4.434, "c": 4.803, "beta": 94.74}, "sites": [["V", "2e", 0.0767, 0.25, 0.3437], ["Al", "2e", 0.5115, 0.25, 0.8361]], "relaxed_in": "r²SCAN", "starting_structure": "a calculated one from the Alexandria database"}, "values": {"sites": {"V": {"Vzz_1e21_V_per_m2": 3.63, "asymmetry": 0.69, "isotope": "51V", "quadrupole_coupling_size_MHz": 4.57, "highest_NQR_line_MHz": 0.93}, "Al": {"Vzz_1e21_V_per_m2": 1.11, "asymmetry": 0.71, "Vzz_axis": "along a (towards a neighbouring Al)", "isotope": "27Al", "quadrupole_coupling_size_MHz": 3.94, "highest_NQR_line_MHz": 1.1}}}, "ground_state": {"method": "r²SCAN", "program": "dft", "energy_above_hull_meV_per_atom": 0, "magnetic_order": "antiferromagnetic"}, "notes_on_the_results": {"notes": ["By Löwdin's projections, Al's p orbital along the axis of Vzz holds 0.77 electrons, and the two across it 0.86 each on average. These counts move charge from anions to cations, so they compare only between sites with like neighbours, and to about 0.03 electron. In our tests an imbalance of under 0.2 electron followed the gradient poorly.", "At V, a coarser mesh of k-points may change the gradient by up to a quarter, or by 0.04 × 10²¹ V/m² where it is small."]}, "run_times": {"this_property": ["r²SCAN single point with electric field gradients, 2 runs (8 atoms, spin-polarised): 33 s (1,560 k-points) and 1.9 min (3,432 k-points) on 16 vCPUs (AMD EPYC).", "r²SCAN single point (8 atoms, 784 k-points, spin-polarised): 43 s on 16 vCPUs (Intel Xeon).", "Together these used 50 vCPU-minutes."]}}